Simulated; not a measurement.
{"material": "amorphous Si₀.₇Sn₀.₃O₂ on GaN", "family": "amorphous insulators on GaN and silicon carbide", "design": {"channel": "GaN", "host": "Si", "guest": "Sn", "share": 0.3, "nitrogen": 0}, "what": "one periodic stack of amorphous Si₀.₇Sn₀.₃O₂ and GaN(0001), with two interfaces", "formula": "Ga120Sn12H18N120O89Si28", "method": "Quenched from the melt with the learned potential PET-MAD, and partly relaxed in r²SCAN with the channel's inner planes held. The barriers use this stack's line-up, HSE06 edges for the channel, and dielectric-dependent PBE0 edges for the vibrating glass. The channel is two mirrored halves, whose backs are capped with hydrogen and face each other across a gap.", "check_against_measurements": {"summary": "Barriers for holes were compared with 18 photoemission values from three groups, mostly of simple oxides on GaN. A change of insulator within one group's values was 0.63 eV off, against 1.03 eV for predicting no change, but among the metal oxides alone it was hardly better than predicting no change. Barriers for electrons failed the same check (1.6 eV off, no better than no change), and oxynitrides, the interface's own dipole and the other properties are unchecked.", "properties": {"barrier for holes": {"bar": "missed, with an error in a change of 0.63 eV, where 0.5 was allowed and predicting no change gives 1.03", "least_change_taken_as_resolved": "0.65 eV"}}, "failed": {"barrier for electrons": "an error in a change of 1.63 eV, against a bar of 0.50 and 1.60 for predicting no change"}}, "known_limit": "Against 12 measured cases on GaN and SiC, ten of this method's conduction edges were within about 0.8 eV, as often high as low. MgO's was about 3 eV too low, and that of an oxide of Al and Ti 1.5 eV too high. So a change in the barrier for electrons between insulators was no better than predicting none.", "caveats": ["By our own rule, a cell is partly crystallised if its cations' strongest Bragg peak is over half a perfect crystal's. Glassy ones have 0.15 to 0.4 of it, and some lie between.", "The hybrid's gaps of these glasses can miss those of real films by about 2 eV either way. Silica's is 9.9 eV against a measured 8.9 (Afanas'ev and Stesmans, 2000), and MgO's barriers on GaN are 2.3 eV for holes and 0.1 for electrons, against a measured 1.2 and 2.8 (Supardan and colleagues, 2019)."], "against_photoemission": "This very pair wasn't compared. In the check's SiO₂ on GaN, the barrier for holes is within 0.1 eV of the median of 2 series of measurements (whose values span 1.2 eV). This design may miss by another amount.", "quench_ps": 13.8, "partly_crystallised": false, "strongest_bragg_peak_of_the_cations": 0.229, "barriers_ev": {"electrons": 0.627, "holes": 3.067}, "r2scan_gap_at_one_k_point_ev": 1.901, "largest_force_left_ev_angstrom": 0.044, "structure_from_learned_potential": {"lattice_angstrom": [[9.567, 5.524, 0.0], [-9.567, 5.524, 0.0], [0.0, 0.0, 48.255]], "sites_fractional": [["Ga", 0.004, 0.5044, 0.5821], ["Ga", 0.1663, 0.8377, 0.5812], ["Ga", 0.9954, 0.9995, 0.5802], ["Ga", 0.173, 0.3413, 0.5817], ["Ga", 0.3355, 0.6754, 0.5796], ["Ga", 0.3297, 0.167, 0.5834], ["Ga", 0.5025, 0.5058, 0.58], ["Ga", 0.6689, 0.8327, 0.5827], ["Ga", 0.5099, 0.0042, 0.5832], ["Ga", 0.6671, 0.3382, 0.583], ["Ga", 0.8353, 0.6694, 0.5825], ["Ga", 0.8382, 0.1744, 0.579], ["N", 0.1682, 0.6714, 0.5669], ["N", 0.3404, 0.0041, 0.5702], ["N", 0.1643, 0.1687, 0.5687], ["N", 0.3388, 0.5096, 0.5676], ["N", 0.5047, 0.8399, 0.5682], ["N", 0.4962, 0.3336, 0.5687], ["N", 0.6698, 0.6691, 0.5674], ["N", 0.8285, 0.0022, 0.5673], ["N", 0.666, 0.1723, 0.5685], ["N", 0.8358, 0.501, 0.5687], ["N", 0.9997, 0.8341, 0.5675], ["N", 0.0079, 0.3407, 0.5678], ["Ga", 0.1663, 0.667, 0.5274], ["Ga", 0.3348, 0.0006, 0.5288], ["Ga", 0.1665, 0.1669, 0.5281], ["Ga", 0.3343, 0.5014, 0.5274], ["Ga", 0.5013, 0.8349, 0.5279], ["Ga", 0.4994, 0.3327, 0.5283], ["Ga", 0.6675, 0.6673, 0.5276], ["Ga", 0.832, 0.9995, 0.5275], ["Ga", 0.6655, 0.1673, 0.528], ["Ga", 0.8338, 0.5001, 0.5284], ["Ga", 0.9995, 0.8325, 0.5277], ["Ga", 0.0018, 0.3352, 0.5277], ["N", 0.0, 0.5, 0.5144], ["N", 0.1667, 0.8333, 0.5144], ["N", 0.0, 0.0, 0.5144], ["N", 0.1667, 0.3333, 0.5144], ["N", 0.3333, 0.6667, 0.5144], ["N", 0.3333, 0.1667, 0.5144], ["N", 0.5, 0.5, 0.5144], ["N", 0.6667, 0.8333, 0.5144], ["N", 0.5, 0.0, 0.5144], ["N", 0.6667, 0.3333, 0.5144], ["N", 0.8333, 0.6667, 0.5144], ["N", 0.8333, 0.1667, 0.5144], ["Ga", 0.0, 0.5, 0.4738], ["Ga", 0.1667, 0.8333, 0.4738], ["Ga", 0.0, 0.0, 0.4738], ["Ga", 0.1667, 0.3333, 0.4738], ["Ga", 0.3333, 0.6667, 0.4738], ["Ga", 0.3333, 0.1667, 0.4738], ["Ga", 0.5, 0.5, 0.4738], ["Ga", 0.6667, 0.8333, 0.4738], ["Ga", 0.5, 0.0, 0.4738], ["Ga", 0.6667, 0.3333, 0.4738], ["Ga", 0.8333, 0.6667, 0.4738], ["Ga", 0.8333, 0.1667, 0.4738], ["N", 0.1667, 0.6667, 0.4605], ["N", 0.3333, 1.0, 0.4605], ["N", 0.1667, 0.1667, 0.4605], ["N", 0.3333, 0.5, 0.4605], ["N", 0.5, 0.8333, 0.4605], ["N", 0.5, 0.3333, 0.4605], ["N", 0.6667, 0.6667, 0.4605], ["N", 0.8333, 1.0, 0.4605], ["N", 0.6667, 0.1667, 0.4605], ["N", 0.8333, 0.5, 0.4605], ["N", 0.0, 0.8333, 0.4605], ["N", 1.0, 0.3333, 0.4605], ["Ga", 0.1667, 0.6667, 0.42], ["Ga", 0.3333, 1.0, 0.42], ["Ga", 0.1667, 0.1667, 0.42], ["Ga", 0.3333, 0.5, 0.42], ["Ga", 0.5, 0.8333, 0.42], ["Ga", 0.5, 0.3333, 0.42], ["Ga", 0.6667, 0.6667, 0.42], ["Ga", 0.8333, 1.0, 0.42], ["Ga", 0.6667, 0.1667, 0.42], ["Ga", 0.8333, 0.5, 0.42], ["Ga", 0.0, 0.8333, 0.42], ["Ga", 1.0, 0.3333, 0.42], ["N", 0.0, 0.5, 0.4067], ["N", 0.1667, 0.8333, 0.4067], ["N", 0.0, 0.0, 0.4067], ["N", 0.1667, 0.3333, 0.4067], ["N", 0.3333, 0.6667, 0.4067], ["N", 0.3333, 0.1667, 0.4067], ["N", 0.5, 0.5, 0.4067], ["N", 0.6667, 0.8333, 0.4067], ["N", 0.5, 0.0, 0.4067], ["N", 0.6667, 0.3333, 0.4067], ["N", 0.8333, 0.6667, 0.4067], ["N", 0.8333, 0.1667, 0.4067], ["Ga", 0.0, 0.5, 0.3662], ["Ga", 0.1667, 0.8333, 0.3662], ["Ga", 0.0, 0.0, 0.3662], ["Ga", 0.1667, 0.3333, 0.3662], ["Ga", 0.3333, 0.6667, 0.3662], ["Ga", 0.3333, 0.1667, 0.3662], ["Ga", 0.5, 0.5, 0.3662], ["Ga", 0.6667, 0.8333, 0.3662], ["Ga", 0.5, 0.0, 0.3662], ["Ga", 0.6667, 0.3333, 0.3662], ["Ga", 0.8333, 0.6667, 0.3662], ["Ga", 0.8333, 0.1667, 0.3662], ["N", 0.1667, 0.6667, 0.3529], ["N", 0.3333, 1.0, 0.3529], ["N", 0.1667, 0.1667, 0.3529], ["N", 0.3333, 0.5, 0.3529], ["N", 0.5, 0.8333, 0.3529], ["N", 0.5, 0.3333, 0.3529], ["N", 0.6667, 0.6667, 0.3529], ["N", 0.8333, 1.0, 0.3529], ["N", 0.6667, 0.1667, 0.3529], ["N", 0.8333, 0.5, 0.3529], ["N", 0.0, 0.8333, 0.3529], ["N", 1.0, 0.3333, 0.3529], ["H", 0.3333, 1.0, 0.3318], ["H", 0.1667, 0.1667, 0.3318], ["H", 0.3333, 0.5, 0.3318], ["H", 0.5, 0.8333, 0.3318], ["H", 0.6667, 0.6667, 0.3318], ["H", 0.6667, 0.1667, 0.3318], ["H", 0.8333, 0.5, 0.3318], ["H", 0.0, 0.8333, 0.3318], ["H", 1.0, 0.3333, 0.3318], ["Ga", 0.99, 0.4965, 0.0006], ["Ga", 0.174, 0.8281, 0.9992], ["Ga", 0.9985, 0.0022, 0.9986], ["Ga", 0.1649, 0.3352, 0.0017], ["Ga", 0.3273, 0.6597, 0.9981], ["Ga", 0.3356, 0.1675, 0.0003], ["Ga", 0.5027, 0.504, 0.998], ["Ga", 0.662, 0.8355, 0.9992], ["Ga", 0.4957, 0.9954, 0.9998], ["Ga", 0.6634, 0.3345, 0.0029], ["Ga", 0.8286, 0.6744, 0.9984], ["Ga", 0.8286, 0.1621, 0.0036], ["N", 0.1595, 0.6553, 0.0137], ["N", 0.331, 0.999, 0.0138], ["N", 0.1673, 0.1678, 0.0124], ["N", 0.3336, 0.4955, 0.0139], ["N", 0.4902, 0.8276, 0.013], ["N", 0.499, 0.3363, 0.0139], ["N", 0.6632, 0.6718, 0.0137], ["N", 0.8321, 0.9974, 0.014], ["N", 0.6641, 0.1655, 0.0144], ["N", 0.8279, 0.5058, 0.0133], ["N", 0.0059, 0.8363, 0.0107], ["N", 0.9969, 0.3323, 0.0142], ["Ga", 0.1666, 0.6652, 0.0536], ["Ga", 0.3331, 0.9997, 0.0536], ["Ga", 0.167, 0.1667, 0.0534], ["Ga", 0.3345, 0.5, 0.0537], ["Ga", 0.4984, 0.832, 0.0532], ["Ga", 0.4994, 0.3345, 0.0539], ["Ga", 0.6658, 0.6672, 0.0534], ["Ga", 0.8329, 0.9984, 0.054], ["Ga", 0.6656, 0.1659, 0.0545], ["Ga", 0.8329, 0.5018, 0.0538], ["Ga", 0.0013, 0.8337, 0.0524], ["Ga", 0.0004, 0.334, 0.0544], ["N", 0.0, 0.5, 0.0671], ["N", 0.1667, 0.8333, 0.0671], ["N", 0.0, 0.0, 0.0671], ["N", 0.1667, 0.3333, 0.0671], ["N", 0.3333, 0.6667, 0.0671], ["N", 0.3333, 0.1667, 0.0671], ["N", 0.5, 0.5, 0.0671], ["N", 0.6667, 0.8333, 0.0671], ["N", 0.5, 0.0, 0.0671], ["N", 0.6667, 0.3333, 0.0671], ["N", 0.8333, 0.6667, 0.0671], ["N", 0.8333, 0.1667, 0.0671], ["Ga", 0.0, 0.5, 0.1076], ["Ga", 0.1667, 0.8333, 0.1076], ["Ga", 0.0, 0.0, 0.1076], ["Ga", 0.1667, 0.3333, 0.1076], ["Ga", 0.3333, 0.6667, 0.1076], ["Ga", 0.3333, 0.1667, 0.1076], ["Ga", 0.5, 0.5, 0.1076], ["Ga", 0.6667, 0.8333, 0.1076], ["Ga", 0.5, 0.0, 0.1076], ["Ga", 0.6667, 0.3333, 0.1076], ["Ga", 0.8333, 0.6667, 0.1076], ["Ga", 0.8333, 0.1667, 0.1076], ["N", 0.1667, 0.6667, 0.1209], ["N", 0.3333, 1.0, 0.1209], ["N", 0.1667, 0.1667, 0.1209], ["N", 0.3333, 0.5, 0.1209], ["N", 0.5, 0.8333, 0.1209], ["N", 0.5, 0.3333, 0.1209], ["N", 0.6667, 0.6667, 0.1209], ["N", 0.8333, 1.0, 0.1209], ["N", 0.6667, 0.1667, 0.1209], ["N", 0.8333, 0.5, 0.1209], ["N", 0.0, 0.8333, 0.1209], ["N", 1.0, 0.3333, 0.1209], ["Ga", 0.1667, 0.6667, 0.1615], ["Ga", 0.3333, 1.0, 0.1615], ["Ga", 0.1667, 0.1667, 0.1615], ["Ga", 0.3333, 0.5, 0.1615], ["Ga", 0.5, 0.8333, 0.1615], ["Ga", 0.5, 0.3333, 0.1615], ["Ga", 0.6667, 0.6667, 0.1615], ["Ga", 0.8333, 1.0, 0.1615], ["Ga", 0.6667, 0.1667, 0.1615], ["Ga", 0.8333, 0.5, 0.1615], ["Ga", 0.0, 0.8333, 0.1615], ["Ga", 1.0, 0.3333, 0.1615], ["N", 0.0, 0.5, 0.1747], ["N", 0.1667, 0.8333, 0.1747], ["N", 0.0, 0.0, 0.1747], ["N", 0.1667, 0.3333, 0.1747], ["N", 0.3333, 0.6667, 0.1747], ["N", 0.3333, 0.1667, 0.1747], ["N", 0.5, 0.5, 0.1747], ["N", 0.6667, 0.8333, 0.1747], ["N", 0.5, 0.0, 0.1747], ["N", 0.6667, 0.3333, 0.1747], ["N", 0.8333, 0.6667, 0.1747], ["N", 0.8333, 0.1667, 0.1747], ["Ga", 0.0, 0.5, 0.2153], ["Ga", 0.1667, 0.8333, 0.2153], ["Ga", 0.0, 0.0, 0.2153], ["Ga", 0.1667, 0.3333, 0.2153], ["Ga", 0.3333, 0.6667, 0.2153], ["Ga", 0.3333, 0.1667, 0.2153], ["Ga", 0.5, 0.5, 0.2153], ["Ga", 0.6667, 0.8333, 0.2153], ["Ga", 0.5, 0.0, 0.2153], ["Ga", 0.6667, 0.3333, 0.2153], ["Ga", 0.8333, 0.6667, 0.2153], ["Ga", 0.8333, 0.1667, 0.2153], ["N", 0.1667, 0.6667, 0.2286], ["N", 0.3333, 1.0, 0.2286], ["N", 0.1667, 0.1667, 0.2286], ["N", 0.3333, 0.5, 0.2286], ["N", 0.5, 0.8333, 0.2286], ["N", 0.5, 0.3333, 0.2286], ["N", 0.6667, 0.6667, 0.2286], ["N", 0.8333, 1.0, 0.2286], ["N", 0.6667, 0.1667, 0.2286], ["N", 0.8333, 0.5, 0.2286], ["N", 0.0, 0.8333, 0.2286], ["N", 1.0, 0.3333, 0.2286], ["H", 0.3333, 1.0, 0.2497], ["H", 0.1667, 0.1667, 0.2497], ["H", 0.3333, 0.5, 0.2497], ["H", 0.5, 0.8333, 0.2497], ["H", 0.6667, 0.6667, 0.2497], ["H", 0.6667, 0.1667, 0.2497], ["H", 0.8333, 0.5, 0.2497], ["H", 0.0, 0.8333, 0.2497], ["H", 1.0, 0.3333, 0.2497], ["O", 0.3658, 0.9762, 0.7753], ["Sn", 0.498, 0.7974, 0.6434], ["Si", 0.6554, 0.4948, 0.6319], ["O", 0.608, 0.7614, 0.6176], ["Si", 0.1639, 0.6892, 0.6301], ["Si", 0.2285, 0.4888, 0.9414], ["O", 0.2729, 0.5083, 0.8223], ["O", 0.3369, 0.6655, 0.7147], ["O", 0.5219, 0.8597, 0.6819], ["Si", 0.9825, 0.1822, 0.9488], ["Sn", 0.2256, 0.8476, 0.8119], ["O", 0.8547, 0.3773, 0.7576], ["O", 0.9975, 0.0621, 0.9629], ["O", 0.836, 0.2112, 0.7158], ["O", 0.6838, 0.9986, 0.9134], ["O", 0.8961, 0.9342, 0.7822], ["O", 0.1515, 0.5364, 0.78], ["O", 0.0562, 0.4978, 0.7114], ["O", 0.8151, 0.7268, 0.9631], ["Si", 0.2703, 0.7624, 0.9359], ["Si", 0.5062, 0.2595, 0.8924], ["O", 0.5261, 0.5365, 0.8248], ["Sn", 0.0511, 0.4329, 0.7482], ["Si", 0.9177, 0.9735, 0.6452], ["O", 0.3785, 0.1871, 0.9633], ["O", 0.482, 0.3123, 0.7637], ["O", 0.3789, 0.5734, 0.6576], ["O", 0.5575, 0.5159, 0.9619], ["O", 0.253, 0.4176, 0.9147], ["O", 0.163, 0.0846, 0.774], ["Sn", 0.5368, 0.9573, 0.7794], ["O", 0.6442, 0.1415, 0.8033], ["O", 0.4121, 0.1528, 0.8692], ["O", 0.7629, 0.769, 0.8229], ["Si", 0.8019, 0.1525, 0.9029], ["O", 0.7788, 0.1057, 0.7592], ["Si", 0.7535, 0.2272, 0.7443], ["O", 0.7316, 0.5641, 0.9197], ["O", 0.6527, 0.8995, 0.9651], ["O", 0.1712, 0.5901, 0.9309], ["Si", 0.2372, 0.145, 0.6505], ["O", 0.3266, 0.3104, 0.6603], ["O", 0.226, 0.3845, 0.6178], ["O", 0.7099, 0.6233, 0.8678], ["Si", 0.758, 0.5384, 0.888], ["O", 0.5269, 0.8963, 0.7392], ["O", 0.8195, 0.0263, 0.8254], ["Si", 0.8997, 0.1215, 0.736], ["O", 0.5078, 0.0365, 0.9632], ["O", 0.5759, 0.0011, 0.624], ["O", 0.0443, 0.5384, 0.6192], ["O", 0.0752, 0.3733, 0.668], ["O", 0.7261, 0.2018, 0.6632], ["O", 0.8798, 0.8425, 0.6655], ["O", 0.6295, 0.7334, 0.9261], ["Sn", 0.8962, 0.3465, 0.6809], ["Sn", 0.225, 0.0863, 0.852], ["O", 0.9195, 0.9333, 0.6138], ["Si", 0.118, 0.4987, 0.8125], ["O", 0.5856, 0.3948, 0.7132], ["O", 0.3546, 0.1454, 0.7216], ["O", 0.3412, 0.5814, 0.9644], ["Si", 0.2673, 0.002, 0.7034], ["Si", 0.5033, 0.264, 0.7331], ["O", 0.8439, 0.21, 0.6156], ["O", 0.9799, 0.3564, 0.8204], ["O", 0.6459, 0.353, 0.6205], ["Si", 0.5974, 0.8598, 0.9336], ["O", 0.1797, 0.1874, 0.8811], ["O", 0.269, 0.0506, 0.6718], ["O", 0.951, 0.174, 0.9162], ["Si", 0.2973, 0.3406, 0.892], ["O", 0.7993, 0.2849, 0.9188], ["Si", 0.6415, 0.6678, 0.8436], ["O", 0.6233, 0.8472, 0.7903], ["Si", 0.7114, 0.5127, 0.6944], ["Si", 0.4351, 0.8365, 0.7114], ["O", 0.7751, 0.6568, 0.7122], ["Si", 0.3651, 0.4276, 0.8316], ["Sn", 0.1177, 0.7205, 0.8812], ["O", 0.5979, 0.1877, 0.7383], ["O", 0.4342, 0.3452, 0.9048], ["Sn", 0.3535, 0.1584, 0.7869], ["O", 0.2531, 0.7976, 0.9677], ["O", 0.3473, 0.4403, 0.8645], ["O", 0.1673, 0.8704, 0.8538], ["O", 0.0642, 0.0213, 0.8263], ["O", 0.5172, 0.1716, 0.9182], ["O", 0.1381, 0.6397, 0.8273], ["O", 0.3326, 0.0552, 0.8213], ["Si", 0.8164, 0.3241, 0.9508], ["O", 0.9358, 0.4659, 0.9635], ["O", 0.1481, 0.8163, 0.6187], ["Sn", 0.374, 0.7012, 0.8456], ["O", 0.6428, 0.5136, 0.6648], ["O", 0.4988, 0.4807, 0.6207], ["O", 0.0491, 0.2516, 0.7454], ["O", 0.4321, 0.8091, 0.9286], ["O", 0.9203, 0.5848, 0.8825], ["O", 0.3142, 0.2768, 0.8194], ["Sn", 0.7974, 0.1851, 0.8298], ["Si", 0.3513, 0.434, 0.6391], ["O", 0.1895, 0.6946, 0.6632], ["O", 0.6645, 0.3019, 0.9627], ["O", 0.0598, 0.8247, 0.793], ["O", 0.8322, 0.4759, 0.6889], ["O", 0.794, 0.0123, 0.6511], ["O", 0.5593, 0.7435, 0.8566], ["O", 0.2589, 0.6619, 0.8777], ["O", 0.8499, 0.1983, 0.9639], ["O", 0.0727, 0.0994, 0.654], ["O", 0.8846, 0.9882, 0.7218], ["Si", 0.0471, 0.967, 0.7944], ["O", 0.1197, 0.3374, 0.9595], ["Sn", 0.919, 0.8472, 0.7042], ["Si", 0.772, 0.8968, 0.8047], ["Si", 0.5008, 0.1659, 0.9509], ["O", 0.6606, 0.3728, 0.8808], ["O", 0.1989, 0.8259, 0.9154], ["O", 0.3237, 0.7196, 0.6179], ["Sn", 0.2182, 0.5566, 0.6835], ["Si", 0.6801, 0.6364, 0.9429], ["O", 0.8004, 0.1831, 0.8705], ["Si", 0.7346, 0.1098, 0.6381], ["O", 0.7844, 0.6288, 0.6186], ["O", 0.4016, 0.8368, 0.8162], ["O", 0.3414, 0.9101, 0.7067], ["O", 0.1092, 0.9118, 0.7154], ["O", 0.2858, 0.1346, 0.6199]]}, "structure_after_r2scan": {"lattice_angstrom": [[9.567, 5.524, 0.0], [-9.567, 5.524, 0.0], [0.0, 0.0, 48.255]], "sites_fractional": [["Ga", 0.0033, 0.5028, 0.5816], ["Ga", 0.166, 0.8363, 0.5812], ["Ga", 0.995, 0.9979, 0.5801], ["Ga", 0.1733, 0.3395, 0.5815], ["Ga", 0.3345, 0.6736, 0.5793], ["Ga", 0.3289, 0.1651, 0.5833], ["Ga", 0.5029, 0.5041, 0.5801], ["Ga", 0.6673, 0.8301, 0.5821], ["Ga", 0.5096, 0.0032, 0.5824], ["Ga", 0.6672, 0.3366, 0.5824], ["Ga", 0.8348, 0.6674, 0.5822], ["Ga", 0.8385, 0.1727, 0.5788], ["N", 0.168, 0.6704, 0.5669], ["N", 0.3396, 0.0027, 0.5701], ["N", 0.1643, 0.1671, 0.5686], ["N", 0.3392, 0.5084, 0.5678], ["N", 0.5036, 0.838, 0.568], ["N", 0.4959, 0.3322, 0.5688], ["N", 0.6693, 0.667, 0.5674], ["N", 0.8282, 0.0001, 0.5673], ["N", 0.6668, 0.171, 0.5684], ["N", 0.8356, 0.4998, 0.5684], ["N", 0.9997, 0.8328, 0.5676], ["N", 0.0081, 0.3394, 0.5678], ["Ga", 0.1663, 0.667, 0.5273], ["Ga", 0.3346, 0.0004, 0.5286], ["Ga", 0.1664, 0.1668, 0.528], ["Ga", 0.3343, 0.5012, 0.5274], ["Ga", 0.5011, 0.8345, 0.5276], ["Ga", 0.4992, 0.3326, 0.5282], ["Ga", 0.6675, 0.667, 0.5275], ["Ga", 0.8321, 0.9993, 0.5274], ["Ga", 0.6658, 0.1673, 0.5278], ["Ga", 0.8338, 0.5001, 0.5281], ["Ga", 0.9995, 0.8323, 0.5276], ["Ga", 0.0019, 0.3351, 0.5276], ["N", 0.0, 0.5, 0.5144], ["N", 0.1667, 0.8333, 0.5144], ["N", 0.0, 0.0, 0.5144], ["N", 0.1667, 0.3333, 0.5144], ["N", 0.3333, 0.6667, 0.5144], ["N", 0.3333, 0.1667, 0.5144], ["N", 0.5, 0.5, 0.5144], ["N", 0.6667, 0.8333, 0.5144], ["N", 0.5, 0.0, 0.5144], ["N", 0.6667, 0.3333, 0.5144], ["N", 0.8333, 0.6667, 0.5144], ["N", 0.8333, 0.1667, 0.5144], ["Ga", 0.0, 0.5, 0.4738], ["Ga", 0.1667, 0.8333, 0.4738], ["Ga", 0.0, 0.0, 0.4738], ["Ga", 0.1667, 0.3333, 0.4738], ["Ga", 0.3333, 0.6667, 0.4738], ["Ga", 0.3333, 0.1667, 0.4738], ["Ga", 0.5, 0.5, 0.4738], ["Ga", 0.6667, 0.8333, 0.4738], ["Ga", 0.5, 0.0, 0.4738], ["Ga", 0.6667, 0.3333, 0.4738], ["Ga", 0.8333, 0.6667, 0.4738], ["Ga", 0.8333, 0.1667, 0.4738], ["N", 0.1667, 0.6667, 0.4605], ["N", 0.3333, 1.0, 0.4605], ["N", 0.1667, 0.1667, 0.4605], ["N", 0.3333, 0.5, 0.4605], ["N", 0.5, 0.8333, 0.4605], ["N", 0.5, 0.3333, 0.4605], ["N", 0.6667, 0.6667, 0.4605], ["N", 0.8333, 1.0, 0.4605], ["N", 0.6667, 0.1667, 0.4605], ["N", 0.8333, 0.5, 0.4605], ["N", 0.0, 0.8333, 0.4605], ["N", 1.0, 0.3333, 0.4605], ["Ga", 0.1667, 0.6667, 0.42], ["Ga", 0.3333, 1.0, 0.42], ["Ga", 0.1667, 0.1667, 0.42], ["Ga", 0.3333, 0.5, 0.42], ["Ga", 0.5, 0.8333, 0.42], ["Ga", 0.5, 0.3333, 0.42], ["Ga", 0.6667, 0.6667, 0.42], ["Ga", 0.8333, 1.0, 0.42], ["Ga", 0.6667, 0.1667, 0.42], ["Ga", 0.8333, 0.5, 0.42], ["Ga", 0.0, 0.8333, 0.42], ["Ga", 1.0, 0.3333, 0.42], ["N", 0.0, 0.5, 0.4067], ["N", 0.1667, 0.8333, 0.4067], ["N", 0.0, 0.0, 0.4067], ["N", 0.1667, 0.3333, 0.4067], ["N", 0.3333, 0.6667, 0.4067], ["N", 0.3333, 0.1667, 0.4067], ["N", 0.5, 0.5, 0.4067], ["N", 0.6667, 0.8333, 0.4067], ["N", 0.5, 0.0, 0.4067], ["N", 0.6667, 0.3333, 0.4067], ["N", 0.8333, 0.6667, 0.4067], ["N", 0.8333, 0.1667, 0.4067], ["Ga", 0.0, 0.5, 0.3662], ["Ga", 0.1667, 0.8333, 0.3662], ["Ga", 0.0, 0.0, 0.3662], ["Ga", 0.1667, 0.3333, 0.3662], ["Ga", 0.3333, 0.6667, 0.3662], ["Ga", 0.3333, 0.1667, 0.3662], ["Ga", 0.5, 0.5, 0.3662], ["Ga", 0.6667, 0.8333, 0.3662], ["Ga", 0.5, 0.0, 0.3662], ["Ga", 0.6667, 0.3333, 0.3662], ["Ga", 0.8333, 0.6667, 0.3662], ["Ga", 0.8333, 0.1667, 0.3662], ["N", 0.1667, 0.6667, 0.3529], ["N", 0.3333, 1.0, 0.3529], ["N", 0.1667, 0.1667, 0.3529], ["N", 0.3333, 0.5, 0.3529], ["N", 0.5, 0.8333, 0.3529], ["N", 0.5, 0.3333, 0.3529], ["N", 0.6667, 0.6667, 0.3529], ["N", 0.8333, 1.0, 0.3529], ["N", 0.6667, 0.1667, 0.3529], ["N", 0.8333, 0.5, 0.3529], ["N", 0.0, 0.8333, 0.3529], ["N", 1.0, 0.3333, 0.3529], ["H", 0.3333, 1.0, 0.3318], ["H", 0.1667, 0.1667, 0.3318], ["H", 0.3333, 0.5, 0.3318], ["H", 0.5, 0.8333, 0.3318], ["H", 0.6667, 0.6667, 0.3318], ["H", 0.6667, 0.1667, 0.3318], ["H", 0.8333, 0.5, 0.3318], ["H", 0.0, 0.8333, 0.3318], ["H", 1.0, 0.3333, 0.3318], ["Ga", 0.991, 0.4947, 0.0004], ["Ga", 0.1759, 0.8255, 0.9992], ["Ga", 0.0003, 0.0009, 0.999], ["Ga", 0.167, 0.3345, 0.002], ["Ga", 0.3286, 0.6586, 0.9981], ["Ga", 0.337, 0.1659, 0.0001], ["Ga", 0.505, 0.5028, 0.998], ["Ga", 0.6632, 0.8344, 0.9996], ["Ga", 0.4973, 0.9943, 0.0003], ["Ga", 0.6648, 0.3332, 0.0027], ["Ga", 0.8305, 0.6729, 0.9982], ["Ga", 0.8305, 0.1613, 0.0039], ["N", 0.1604, 0.6533, 0.0137], ["N", 0.3318, 0.9971, 0.0137], ["N", 0.1693, 0.1672, 0.0124], ["N", 0.3358, 0.4951, 0.0138], ["N", 0.4918, 0.8264, 0.013], ["N", 0.5004, 0.3348, 0.0137], ["N", 0.6656, 0.6708, 0.0135], ["N", 0.8334, 0.9967, 0.0141], ["N", 0.666, 0.1652, 0.0144], ["N", 0.8292, 0.5041, 0.0131], ["N", 0.0074, 0.8349, 0.0106], ["N", 0.9988, 0.3315, 0.0141], ["Ga", 0.1665, 0.6649, 0.0538], ["Ga", 0.333, 0.9995, 0.0537], ["Ga", 0.1674, 0.1667, 0.0535], ["Ga", 0.3348, 0.5001, 0.0538], ["Ga", 0.4985, 0.8318, 0.0534], ["Ga", 0.4996, 0.3344, 0.0538], ["Ga", 0.6661, 0.6671, 0.0534], ["Ga", 0.833, 0.9983, 0.0542], ["Ga", 0.6658, 0.166, 0.0546], ["Ga", 0.833, 0.5016, 0.0538], ["Ga", 0.0014, 0.8334, 0.0526], ["Ga", 0.0006, 0.3341, 0.0545], ["N", 0.0, 0.5, 0.0671], ["N", 0.1667, 0.8333, 0.0671], ["N", 0.0, 0.0, 0.0671], ["N", 0.1667, 0.3333, 0.0671], ["N", 0.3333, 0.6667, 0.0671], ["N", 0.3333, 0.1667, 0.0671], ["N", 0.5, 0.5, 0.0671], ["N", 0.6667, 0.8333, 0.0671], ["N", 0.5, 0.0, 0.0671], ["N", 0.6667, 0.3333, 0.0671], ["N", 0.8333, 0.6667, 0.0671], ["N", 0.8333, 0.1667, 0.0671], ["Ga", 0.0, 0.5, 0.1076], ["Ga", 0.1667, 0.8333, 0.1076], ["Ga", 0.0, 0.0, 0.1076], ["Ga", 0.1667, 0.3333, 0.1076], ["Ga", 0.3333, 0.6667, 0.1076], ["Ga", 0.3333, 0.1667, 0.1076], ["Ga", 0.5, 0.5, 0.1076], ["Ga", 0.6667, 0.8333, 0.1076], ["Ga", 0.5, 0.0, 0.1076], ["Ga", 0.6667, 0.3333, 0.1076], ["Ga", 0.8333, 0.6667, 0.1076], ["Ga", 0.8333, 0.1667, 0.1076], ["N", 0.1667, 0.6667, 0.1209], ["N", 0.3333, 1.0, 0.1209], ["N", 0.1667, 0.1667, 0.1209], ["N", 0.3333, 0.5, 0.1209], ["N", 0.5, 0.8333, 0.1209], ["N", 0.5, 0.3333, 0.1209], ["N", 0.6667, 0.6667, 0.1209], ["N", 0.8333, 1.0, 0.1209], ["N", 0.6667, 0.1667, 0.1209], ["N", 0.8333, 0.5, 0.1209], ["N", 0.0, 0.8333, 0.1209], ["N", 1.0, 0.3333, 0.1209], ["Ga", 0.1667, 0.6667, 0.1615], ["Ga", 0.3333, 1.0, 0.1615], ["Ga", 0.1667, 0.1667, 0.1615], ["Ga", 0.3333, 0.5, 0.1615], ["Ga", 0.5, 0.8333, 0.1615], ["Ga", 0.5, 0.3333, 0.1615], ["Ga", 0.6667, 0.6667, 0.1615], ["Ga", 0.8333, 1.0, 0.1615], ["Ga", 0.6667, 0.1667, 0.1615], ["Ga", 0.8333, 0.5, 0.1615], ["Ga", 0.0, 0.8333, 0.1615], ["Ga", 1.0, 0.3333, 0.1615], ["N", 0.0, 0.5, 0.1747], ["N", 0.1667, 0.8333, 0.1747], ["N", 0.0, 0.0, 0.1747], ["N", 0.1667, 0.3333, 0.1747], ["N", 0.3333, 0.6667, 0.1747], ["N", 0.3333, 0.1667, 0.1747], ["N", 0.5, 0.5, 0.1747], ["N", 0.6667, 0.8333, 0.1747], ["N", 0.5, 0.0, 0.1747], ["N", 0.6667, 0.3333, 0.1747], ["N", 0.8333, 0.6667, 0.1747], ["N", 0.8333, 0.1667, 0.1747], ["Ga", 0.0, 0.5, 0.2153], ["Ga", 0.1667, 0.8333, 0.2153], ["Ga", 0.0, 0.0, 0.2153], ["Ga", 0.1667, 0.3333, 0.2153], ["Ga", 0.3333, 0.6667, 0.2153], ["Ga", 0.3333, 0.1667, 0.2153], ["Ga", 0.5, 0.5, 0.2153], ["Ga", 0.6667, 0.8333, 0.2153], ["Ga", 0.5, 0.0, 0.2153], ["Ga", 0.6667, 0.3333, 0.2153], ["Ga", 0.8333, 0.6667, 0.2153], ["Ga", 0.8333, 0.1667, 0.2153], ["N", 0.1667, 0.6667, 0.2286], ["N", 0.3333, 1.0, 0.2286], ["N", 0.1667, 0.1667, 0.2286], ["N", 0.3333, 0.5, 0.2286], ["N", 0.5, 0.8333, 0.2286], ["N", 0.5, 0.3333, 0.2286], ["N", 0.6667, 0.6667, 0.2286], ["N", 0.8333, 1.0, 0.2286], ["N", 0.6667, 0.1667, 0.2286], ["N", 0.8333, 0.5, 0.2286], ["N", 0.0, 0.8333, 0.2286], ["N", 1.0, 0.3333, 0.2286], ["H", 0.3333, 1.0, 0.2497], ["H", 0.1667, 0.1667, 0.2497], ["H", 0.3333, 0.5, 0.2497], ["H", 0.5, 0.8333, 0.2497], ["H", 0.6667, 0.6667, 0.2497], ["H", 0.6667, 0.1667, 0.2497], ["H", 0.8333, 0.5, 0.2497], ["H", 0.0, 0.8333, 0.2497], ["H", 1.0, 0.3333, 0.2497], ["O", 0.3753, 0.9658, 0.774], ["Sn", 0.4975, 0.7933, 0.6426], ["Si", 0.6594, 0.4899, 0.6319], ["O", 0.6081, 0.7576, 0.6172], ["Si", 0.1616, 0.6846, 0.63], ["Si", 0.2311, 0.4818, 0.9411], ["O", 0.2725, 0.4871, 0.8218], ["O", 0.3363, 0.6569, 0.7134], ["O", 0.5208, 0.8542, 0.6811], ["Si", 0.9846, 0.1771, 0.9491], ["Sn", 0.2172, 0.8217, 0.814], ["O", 0.8533, 0.3648, 0.757], ["O", 0.9997, 0.057, 0.963], ["O", 0.8347, 0.197, 0.7149], ["O", 0.6881, 0.9904, 0.913], ["O", 0.8998, 0.9232, 0.7823], ["O", 0.1528, 0.5178, 0.7796], ["O", 0.0578, 0.4794, 0.7114], ["O", 0.8184, 0.7148, 0.9622], ["Si", 0.2768, 0.7564, 0.9362], ["Si", 0.5081, 0.2464, 0.8923], ["O", 0.5252, 0.5122, 0.8246], ["Sn", 0.0478, 0.4133, 0.7484], ["Si", 0.9206, 0.9707, 0.6458], ["O", 0.3814, 0.1807, 0.963], ["O", 0.4812, 0.296, 0.7649], ["O", 0.3793, 0.5674, 0.6573], ["O", 0.5569, 0.5112, 0.9617], ["O", 0.2562, 0.4075, 0.9149], ["O", 0.1674, 0.0722, 0.775], ["Sn", 0.5409, 0.9418, 0.7784], ["O", 0.6417, 0.118, 0.8046], ["O", 0.4149, 0.1397, 0.8689], ["O", 0.7616, 0.7431, 0.8203], ["Si", 0.8064, 0.1448, 0.903], ["O", 0.765, 0.0922, 0.7581], ["Si", 0.75, 0.2194, 0.7423], ["O", 0.7292, 0.5517, 0.9191], ["O", 0.658, 0.8905, 0.9646], ["O", 0.1757, 0.5841, 0.9295], ["Si", 0.2393, 0.1405, 0.6509], ["O", 0.3281, 0.306, 0.6608], ["O", 0.2299, 0.3785, 0.6176], ["O", 0.7165, 0.608, 0.8664], ["Si", 0.7603, 0.5243, 0.8879], ["O", 0.5269, 0.883, 0.7382], ["O", 0.8118, 0.9987, 0.8264], ["Si", 0.8888, 0.1036, 0.7359], ["O", 0.5106, 0.0296, 0.9634], ["O", 0.5773, 0.9958, 0.624], ["O", 0.0414, 0.5352, 0.6188], ["O", 0.0711, 0.3685, 0.6658], ["O", 0.724, 0.1957, 0.6628], ["O", 0.8795, 0.8357, 0.6652], ["O", 0.6342, 0.7259, 0.9252], ["Sn", 0.8941, 0.3367, 0.6807], ["Sn", 0.2283, 0.0735, 0.8519], ["O", 0.9259, 0.9366, 0.6142], ["Si", 0.1172, 0.4765, 0.8121], ["O", 0.5665, 0.3936, 0.7142], ["O", 0.3486, 0.1354, 0.7223], ["O", 0.3409, 0.5778, 0.9641], ["Si", 0.2668, 0.994, 0.7033], ["Si", 0.4972, 0.257, 0.7331], ["O", 0.845, 0.2033, 0.6156], ["O", 0.9816, 0.3296, 0.8187], ["O", 0.65, 0.3491, 0.6201], ["Si", 0.6026, 0.8519, 0.9333], ["O", 0.1828, 0.1742, 0.8813], ["O", 0.274, 0.0465, 0.6718], ["O", 0.9557, 0.1684, 0.9164], ["Si", 0.2985, 0.3279, 0.8923], ["O", 0.8023, 0.2772, 0.9185], ["Si", 0.6438, 0.6464, 0.8422], ["O", 0.6246, 0.8291, 0.7889], ["Si", 0.7044, 0.4985, 0.6962], ["Si", 0.434, 0.8273, 0.7106], ["O", 0.7768, 0.6469, 0.7126], ["Si", 0.3642, 0.4071, 0.832], ["Sn", 0.1206, 0.7048, 0.8828], ["O", 0.5983, 0.1867, 0.7349], ["O", 0.4364, 0.3329, 0.9044], ["Sn", 0.3573, 0.1343, 0.7869], ["O", 0.256, 0.7897, 0.9678], ["O", 0.3477, 0.428, 0.8647], ["O", 0.1637, 0.8505, 0.8547], ["O", 0.0638, 0.0024, 0.827], ["O", 0.5186, 0.1594, 0.9182], ["O", 0.1288, 0.6128, 0.8271], ["O", 0.3309, 0.0303, 0.8215], ["Si", 0.8185, 0.318, 0.9506], ["O", 0.9386, 0.4601, 0.9631], ["O", 0.1495, 0.8142, 0.6189], ["Sn", 0.3766, 0.6811, 0.8449], ["O", 0.6536, 0.5042, 0.6651], ["O", 0.5026, 0.4766, 0.6213], ["O", 0.0384, 0.2286, 0.7465], ["O", 0.4376, 0.8025, 0.9284], ["O", 0.9234, 0.569, 0.8835], ["O", 0.3142, 0.2539, 0.8213], ["Sn", 0.7983, 0.1636, 0.8298], ["Si", 0.354, 0.4283, 0.6391], ["O", 0.1818, 0.685, 0.6633], ["O", 0.6665, 0.2961, 0.9623], ["O", 0.0628, 0.8108, 0.7928], ["O", 0.8111, 0.4399, 0.696], ["O", 0.7967, 0.0092, 0.6518], ["O", 0.5637, 0.726, 0.8543], ["O", 0.2643, 0.6517, 0.877], ["O", 0.8513, 0.1924, 0.9638], ["O", 0.075, 0.094, 0.6557], ["O", 0.8724, 0.9685, 0.7222], ["Si", 0.0496, 0.9531, 0.7948], ["O", 0.1213, 0.3328, 0.9593], ["Sn", 0.9167, 0.8366, 0.7039], ["Si", 0.771, 0.8757, 0.8041], ["Si", 0.5036, 0.1587, 0.951], ["O", 0.6625, 0.359, 0.8807], ["O", 0.2067, 0.8208, 0.9154], ["O", 0.3216, 0.7146, 0.6181], ["Sn", 0.2167, 0.5483, 0.6825], ["Si", 0.6818, 0.6274, 0.9425], ["O", 0.8069, 0.1729, 0.8704], ["Si", 0.7353, 0.1037, 0.638], ["O", 0.7858, 0.6255, 0.6185], ["O", 0.393, 0.8089, 0.8147], ["O", 0.3412, 0.9026, 0.7066], ["O", 0.1072, 0.9016, 0.7144], ["O", 0.2858, 0.132, 0.62]]}, "definitions": "The barrier for holes is the channel's valence edge less the insulator's, and that for electrons is the insulator's conduction edge less the channel's. By our own rule, the glass's valence edge passes over one filled level for every 20 anions, which in oxides usually puts it 0.2 to 0.7 eV under the highest, and with nitrogen can put it further. Its conduction edge passes over up to as many empty levels that are spread over fewer than ten atoms.", "run_times": ["r²SCAN and HSE06 on the channel's crystal (4 atoms): 11 s on 16 vCPUs (Intel Xeon).", "melt, quench and vibrations of the glass with PET-MAD, 6 runs (111 atoms): 986 to 2,793 s each on 4 vCPUs (AMD EPYC, Intel Xeon).", "r²SCAN relaxation of the glass in the DFT code, 6 runs (111 atoms): 178 to 680 s each on 16 vCPUs (AMD EPYC, Intel Xeon).", "levels of the glass in the DFT code, once with HSE06 and twice with dielectric-dependent PBE0, 6 runs (111 atoms): 250 to 629 s each on 16 vCPUs (AMD EPYC, Intel Xeon).", "melt and quench of the insulator on the channel with PET-MAD, 10 runs (297 atoms): 581 to 1,803 s each on 16 vCPUs (AMD EPYC, Intel Xeon).", "r²SCAN relaxation of the stack in the DFT code, 10 runs (387 atoms): 450 to 1,264 s each on 16 vCPUs (AMD EPYC, Intel Xeon)."]}